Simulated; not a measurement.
{"formula": "SrCuScTe3", "space_group": "P2_1/m", "property": "Bader charges", "method": {"name": "r²SCAN+rVV10, with Bader's analysis of the density", "program": "our DFT code", "known_error": "In our tests on over 100 crystals, our DFT code's and VASP's mean charges of an element differed by 0.01 e in the median, and by about 0.3 e at most, in perchlorates, where our DFT code's match a calculation with all the electrons."}, "notes": ["Sites are numbered by element in the order of the structure's list, and are given only where an element's atoms differ by 0.05 e or more.", "A Bader charge is not an oxidation state: in a salt it's usually smaller, and in an alloy it also counts how the atoms share the space.", "Our own script averages the atoms' charges, and gives any maximum of the density on a bond between two like atoms of a non-metal or metalloid to those atoms.", "The values leave out spin–orbit coupling.", "The remaining notes are on the crystal's structure and ground state.", "r²SCAN+rVV10 puts Cu's and Ag's filled d levels too high, so such a compound's gap is typically 0.6 to 1.1 eV too narrow, and can close."], "caution": "The crystal's structure or ground state is in some doubt; see the notes after the results.", "values": {"mean_charges_e": {"Sr": 1.47, "Cu": 0.15, "Sc": 1.7, "Te": -1.11}, "charges_of_unlike_sites_e": {"Te1": -1.18, "Te2": -1.25, "Te3": -0.9}, "mean_basin_volumes_Å3": {"Sr": 20.1, "Cu": 15.1, "Sc": 11.7, "Te": 41.3}}, "structure": {"cell": {"a": 8.759, "b": 4.228, "c": 9.541, "beta": 104.68}, "sites": [["Sr", "2e", 0.1926, 0.25, 0.2509], ["Cu", "2e", 0.0727, 0.25, 0.578], ["Sc", "2e", 0.675, 0.25, 0.1607], ["Te", "2e", 0.104, 0.25, 0.8647], ["Te", "2e", 0.5575, 0.25, 0.8408], ["Te", "2e", 0.7626, 0.25, 0.472]], "relaxed_in": "r²SCAN+rVV10", "starting_structure": "a calculated one from the Open Quantum Materials Database"}, "ground_state": {"method": "r²SCAN+rVV10", "program": "our DFT code", "energy_above_hull_meV_per_atom": 0, "magnetic_order": "none"}, "notes_on_the_results": {"notes": ["The remaining notes are on the crystal's structure and ground state.", "The crystal's relaxation moved far from the starting structure."]}, "run_times": {"this_property": ["Our DFT code, r²SCAN+rVV10 single point with Bader charges (12 atoms, 120 k-points): 15 s on 16 vCPUs (AMD EPYC)."]}}